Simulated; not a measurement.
{"property": "binding energies and charge levels of a defect pair", "host": "bulk 2H-WS₂", "formula": "WS2", "space_group": "P6_3/mmc", "defect": "C on a site of S next to C on a site of S", "symbol": "C_S–C_S", "method": "The defects' values and the gaps are calculated by DFT, and not measured. The main ones are the hybrid HSE06's, with r²SCAN's beside them where those were obtained. The program is the DFT code, a plane-wave PAW code, at 420 eV, with one mean-value k-point in each supercell. In every functional the cell is held at the measured lattice, and the host's sites and the distances between them are r²SCAN's. At each charge r²SCAN relaxed many starts in the small cell (sites, bonds made or broken, spins and random moves), and the best of those in the main cell. HSE06 then relaxed the best few at the charges that might be stable, with further starts where a carrier might settle on one atom. Charged cells have Kumagai and Oba's correction (Phys. Rev. B 89, 195205), by our own code, with the static permittivity. Band edges are the perfect crystal's in the same functional, a hybrid's from a coarse mesh plus r²SCAN's change to a fine one, and they aren't shifted to the measured gap. As a check of the size, r²SCAN's lowest structures were relaxed again in the large cell. There is no spin–orbit coupling, dispersion term or vibrational energy. Each run's spin is collinear and fixed. Open shells with no net spin were tried only on dangling bonds in a covalent crystal, or where some moments had turned over by themselves. Holes on separate anions were mostly tried only with parallel spins, so their net spin is undecided.", "known_error": "Against 60 measured levels of pairs, most of them in Si and none a deep one in an oxide, this method's HSE06 missed by 0.09 eV on average and by at most 0.42, so close levels or spins may be in the wrong order, and 14 of the 60 came out metastable or at or beyond a band's edge. Against 18 measured binding energies HSE06 missed by 0.21 eV on average and by at most 0.74, nearly always binding too strongly. Other functionals' values weren't checked against measurements. Levels in wide-gap oxides and nitrides are probably less sure, since they move with the share of exact exchange. The large cell moved about 95% of r²SCAN's levels and bindings by 0.09 eV or less, though it tends to move a layered host's further. Searching 61 defects again, with three times the random moves, found a lower state in HSE06 for 5 of them, by 0.2 to 0.5 eV, and at 7 of 183 stable charges.", "definitions": "The two parts are nearest neighbours of their kinds of site, and an interstitial lies beside its partner or on an atom beside it. A binding energy is the separate parts' energy less the pair's, so it's positive where they attract. At a fixed charge the parts share it in the cheapest way that their counted states allow, which may leave a hole (h⁺) or an electron (e⁻) to the crystal. At a given Fermi level each has its own stable charge, and electrons come and go at that level. A neutral defect is the lowest of its neutral state and its charged ones with their carriers given to the crystal, at the band's edge or self-trapped. Each charge has the lowest sites, shape and spin that were found for it, so a level may join states on unlike sites. Levels are thermodynamic. Stable charges, structures and unlabelled values are HSE06's. A level at or just beyond an edge is of a localised state, and may lie inside the real gap, above all where HSE06's is too narrow. Another functional's values are for the same charges, from its own valence band, and may lie outside its own gap. They're left out where no such state was obtained in it, or its lowest isn't counted. A state isn't counted if a carrier has over 30% of its weight spread on the far half of the atoms, so shallow, hydrogen-like levels are missing, and such a donor or acceptor shows as charged across the gap. Nor is one in which the host breaks down at an extreme charge, by joining its anions with more holes than the parts bring or by further atoms leaving their sites, though most that have a milder charge's shape do count, as do most pairs with v_O at +2. Such states weren't searched in full. A state's energy is its cell's less the perfect cell's, with its electrons exchanged at the valence band's top and no reservoir for its atoms. Its nearest atoms are in Å from its middle. An atom's moment is the spin in its share of the cell, which can be a neighbour's dangling bond's. A small v is a vacancy.", "notes_with_values_in_HSE06_unless_they_name_another_method": [], "band_gap_eV": {"HSE06": 1.51, "r2SCAN": 1.09}, "binding_energies": {"at_fixed_charge": [{"reaction": "C_S(0) + C_S(0) → C_S–C_S(0)", "binding_eV": {"HSE06": 0.7, "r2SCAN": 0.64, "r2SCAN_in_the_large_cell": 0.66}}, {"reaction": "C_S(-1) + C_S(0) → C_S–C_S(-1)", "binding_eV": {"HSE06": 0.87, "r2SCAN": 0.73, "r2SCAN_in_the_large_cell": 0.77}}, {"reaction": "C_S(-1) + C_S(-1) → C_S–C_S(-2)", "binding_eV": {"HSE06": 0.49, "r2SCAN": 0.34, "r2SCAN_in_the_large_cell": 0.45}}], "by_fermi_level_in_HSE06": [{"fermi_level": "the valence band's top", "reaction": "C_S(0) + C_S(0) → C_S–C_S(0)", "binding_eV": {"HSE06": 0.7}}, {"fermi_level": "mid-gap", "reaction": "C_S(-1) + C_S(-1) → C_S–C_S(-1) + e⁻", "binding_eV": {"HSE06": 0.65}}, {"fermi_level": "the conduction band's bottom", "reaction": "C_S(-2) + C_S(-2) → C_S–C_S(-2) + 2 e⁻", "binding_eV": {"HSE06": 0.33}}], "between_neutral_defects_in_HSE06": {"binding_eV": {"HSE06": 0.7}, "with_their_carriers_in_the_crystal": []}}, "stable_charges_in_HSE06": [0, -1, -2], "charge_transition_levels": [{"transition": "(0/-1)", "above_valence_band_eV": {"HSE06": 0.36, "r2SCAN": 0.25, "r2SCAN_in_the_large_cell": 0.22}, "below_conduction_band_in_HSE06_eV": 1.15}, {"transition": "(-1/-2)", "above_valence_band_eV": {"HSE06": 0.91, "r2SCAN": 0.74, "r2SCAN_in_the_large_cell": 0.65}, "below_conduction_band_in_HSE06_eV": 0.6}], "parts_alone": {"C_S": {"stable_charges_in_HSE06": [0, -1, -2], "charge_transition_levels": [{"transition": "(0/-1)", "above_valence_band_eV": {"HSE06": 0.53, "r2SCAN": 0.34, "r2SCAN_in_the_large_cell": 0.33}, "below_conduction_band_in_HSE06_eV": 0.98}, {"transition": "(-1/-2)", "above_valence_band_eV": {"HSE06": 1.42, "r2SCAN": 1.13, "r2SCAN_in_the_large_cell": 1.1}, "below_conduction_band_in_HSE06_eV": 0.08}]}}, "states": [{"method": "HSE06", "charge": 0, "stable_for_fermi_levels_eV": [0.0, 0.36], "net_spin_μB": 0, "structure": "One C lies 0.68 Å from a 3-fold site of S, with 1 C at 1.77 Å and 3 W at 2.02 to 2.03 Å. One C lies 0.68 Å from a 3-fold site of S, with 1 C at 1.77 Å and 3 W at 2.02 to 2.03 Å. Those two atoms are 1.77 Å apart.", "energy_eV": {"HSE06": 1310.163}, "of_which_Kumagai_Oba_correction_eV": 0, "nearest_atoms": ["C 0.00 0.00 0.89", "C 0.00 0.00 -0.89", "W 1.58 -0.91 0.00", "W 0.00 1.82 0.00", "W -1.58 -0.91 0.00", "S -1.58 2.72 1.55", "S -1.58 2.72 -1.55", "S 3.15 0.01 -1.55", "S 1.56 -2.73 -1.55", "S -3.15 0.01 1.55", "S -1.57 -2.73 1.55", "S -1.57 -2.73 -1.56", "S 1.56 -2.73 1.55", "S 3.15 0.01 1.55", "S -3.15 0.01 -1.56", "S 1.59 2.72 -1.55", "S 1.58 2.72 1.55"], "next_state_found": {"method": "HSE06", "higher_by_eV": {"HSE06": 0.38}, "net_spin_μB": 2, "structure": "One C lies 0.71 Å from a 3-fold site of S, with 1 C at 1.71 Å and 3 W at 2.02 to 2.04 Å. One C lies 0.71 Å from a 3-fold site of S, with 1 C at 1.71 Å and 3 W at 2.02 to 2.04 Å. Those two atoms are 1.71 Å apart. Its largest moments, in μB, are 0.22 on W, 0.15 on C, 0.15 on C and 0.15 on W."}}, {"method": "HSE06", "charge": -1, "stable_for_fermi_levels_eV": [0.36, 0.91], "net_spin_μB": 1, "structure": "One C lies 0.69 Å from a 3-fold site of S, with 1 C at 1.74 Å and 3 W at 2.03 Å. One C lies 0.69 Å from a 3-fold site of S, with 1 C at 1.74 Å and 3 W at 2.03 Å. Those two atoms are 1.74 Å apart. Its largest moments, in μB, are 0.14 on C and 0.14 on C.", "energy_eV": {"HSE06": 1310.521}, "of_which_Kumagai_Oba_correction_eV": 0.296, "nearest_atoms": ["C 0.00 0.00 0.87", "C 0.00 0.00 -0.87", "W 1.58 -0.92 0.00", "W 0.00 1.83 0.00", "W -1.59 -0.92 0.00", "S -1.58 2.72 1.56", "S -1.58 2.72 -1.56", "S 3.15 0.00 -1.56", "S -3.15 0.00 1.56", "S 1.57 -2.73 -1.56", "S 3.15 0.00 1.56", "S -3.15 0.00 -1.56", "S 1.57 -2.73 1.56", "S -1.57 -2.73 -1.56", "S -1.57 -2.73 1.56", "S 1.58 2.73 1.56", "S 1.58 2.73 -1.56"]}, {"method": "HSE06", "charge": -2, "stable_for_fermi_levels_eV": [0.91, 1.51], "net_spin_μB": 0, "structure": "One C lies 0.71 Å from a 3-fold site of S, with 1 C at 1.70 Å and 3 W at 2.02 to 2.03 Å. One C lies 0.71 Å from a 3-fold site of S, with 1 C at 1.70 Å and 3 W at 2.02 to 2.03 Å. Those two atoms are 1.70 Å apart.", "energy_eV": {"HSE06": 1311.43}, "of_which_Kumagai_Oba_correction_eV": 0.902, "nearest_atoms": ["C 0.00 0.00 0.85", "C 0.00 0.00 -0.85", "W 1.59 -0.92 0.00", "W 0.00 1.84 0.00", "W -1.59 -0.92 0.00", "S -3.14 -0.01 1.57", "S 3.14 -0.01 -1.57", "S -1.57 2.73 1.57", "S -3.14 -0.01 -1.57", "S 1.58 -2.72 -1.57", "S 3.14 -0.01 1.57", "S 1.57 2.73 1.57", "S -1.57 2.73 -1.57", "S -1.58 -2.72 -1.57", "S 1.57 2.73 -1.57", "S 1.58 -2.72 1.57", "S -1.58 -2.72 1.57"]}, {"method": "HSE06", "charge": -3, "stable_for_fermi_levels_eV": null, "net_spin_μB": 1, "structure": "One C lies 0.50 Å from a 3-fold site of S, with 3 W at 2.02 to 2.03 Å. One C lies 0.55 Å from a 3-fold site of S, with 3 W at 2.05 Å. Those two atoms are 4.47 Å apart. Its largest moments, in μB, are 0.56 on C.", "energy_eV": {"HSE06": 1313.504}, "of_which_Kumagai_Oba_correction_eV": 1.423}, {"method": "HSE06", "charge": -4, "stable_for_fermi_levels_eV": null, "net_spin_μB": 0, "structure": "One C lies 0.50 Å from a 3-fold site of S, with 3 W at 2.02 Å. One C lies 0.50 Å from a 3-fold site of S, with 3 W at 2.02 Å. Those two atoms are 4.43 Å apart.", "energy_eV": {"HSE06": 1315.124}, "of_which_Kumagai_Oba_correction_eV": 2.344}], "search": {"charges_tried": [-6, -5, -4, -3, -2, -1, 0, 1, 2], "r2SCAN_relaxations_in_the_small_cell": 338, "r2SCAN_relaxations_in_the_main_cell": 14, "HSE06_relaxations": 7}, "host_crystal": {"lattice": "measured (Schutte et al., Journal of Solid State Chemistry, 1987, doi:10.1016/0022-4596(87)90057-0), with the atoms relaxed in r²SCAN", "primitive_cell_Å": ["3.1530 0.0000 0.0000", "-1.5765 2.7306 0.0000", "0.0000 0.0000 12.3230"], "atoms_Å": ["W 0.0000 1.8204 3.0808", "W 1.5765 0.9102 9.2423", "S 0.0000 1.8204 7.6779", "S 1.5765 0.9102 4.6451", "S 1.5765 0.9102 1.5164", "S 0.0000 1.8204 10.8066"], "static_permittivity_in_r2SCAN_xx_yy_zz": [13.4, 13.4, 5.8], "supercells": {"small": {"atoms": 72, "nearest_image_Å": 10.9}, "main": {"atoms": 120, "nearest_image_Å": 12.6, "matrix": [[0, -4, 0], [1, 0, 1], [-5, -3, 0]], "k_point": [0.23, 0.27, 0.25]}, "large": {"atoms": 240, "nearest_image_Å": 17.6}}}, "run_times": ["search of many r²SCAN relaxations, four at a time, in the small cell, 11 runs (72 atoms): 494 to 1,634 s each on 16 vCPUs (AMD EPYC).", "r²SCAN relaxation, in the main cell, 21 runs: 45 to 147 s each on 8 vCPUs (AMD EPYC).", "HSE06 band edges, in the primitive cell (6 atoms): 13 s on 32 vCPUs (AMD EPYC).", "r²SCAN band edges, in the primitive cell, 2 runs (6 atoms): 6 to 11 s each on 32 vCPUs (AMD EPYC).", "HSE06 relaxation, in the main cell, 8 runs: 6 to 13 s each on one H100.", "r²SCAN relaxation, in the large cell, 5 runs: 4 to 8 s each on one H100."]}